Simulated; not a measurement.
{"formula": "BaI2", "space_group": "P-62m", "property": "dielectric response", "method": {"name": "r²SCAN perturbation theory for the field, and r²SCAN+rVV10 finite displacements for the vibrations, at 0 K", "program": "dft", "known_error": "In our tests against measurements, in r²SCAN, electronic permittivities of main-group and closed-shell compounds were typically 4% too high (65 crystals), and static ones under 20 were 4% off (85, mostly measured at room temperature)."}, "notes": ["The indices and the reflectance, at normal incidence, hold well below the gap and above the vibrations, and the polarisability is by Clausius and Mossotti's relation. A single permittivity is a mean over directions, and the single index and the reflectance follow from the mean electronic permittivity. The principal indices are listed lowest first, and the birefringence is their spread.", "Tensors have x along a and y in the plane of a and b, and a Born tensor is that of the atom at its site's listed position, with a row for each direction of the field. An element's sites are numbered in the structure's order.", "The listed frequencies are harmonic, at Γ and transverse, with each degenerate set given once. Stability away from Γ wasn't calculated.", "The static permittivity is for a cell that keeps its shape, so it leaves out any part from a piezoelectric strain.", "The values leave out spin–orbit coupling.", "The remaining notes are on the crystal's structure and ground state.", "The gap of a halide in r²SCAN+rVV10 is typically 25 to 35% too narrow, by our tests.", "With spin–orbit coupling a gap in r²SCAN+rVV10 is usually too narrow, so it needn't be nearer the real one than the gap without."], "structure": {"cell": {"a": 9.151, "c": 5.142}, "sites": [["Ba", "1a", 0, 0, 0], ["Ba", "2d", "1/3", "2/3", 0.5], ["I", "3f", 0.4072, 0, 0], ["I", "3g", 0.7431, 0, 0.5]], "relaxed_in": "r²SCAN+rVV10", "starting_structure": "a calculated one from the Materials Project"}, "values": {"static_permittivity": 11.2, "electronic_permittivity": 4.14, "ionic_permittivity": 7.05, "refractive_index": 2.04, "principal_refractive_indices": [2.014, 2.046, 2.046], "birefringence": 0.031, "reflectance_below_the_gap": 0.116, "electronic_polarisability_Å3_per_formula_unit": 15.2, "static_permittivity_tensor": [[10.1, 0, 0], [0, 10.1, 0], [0, 0, 13.3]], "electronic_permittivity_tensor": [[4.18, 0, 0], [0, 4.18, 0], [0, 0, 4.06]], "born_charges_e": [{"site": "Ba1", "mean": 2.68, "tensor": [[2.55, 0, 0], [0, 2.55, 0], [0, 0, 2.94]]}, {"site": "Ba2", "mean": 2.75, "tensor": [[2.9, 0.03, 0], [-0.03, 2.9, 0], [0, 0, 2.45]]}, {"site": "I1", "mean": -1.39, "tensor": [[-1.16, 0, 0], [0, -1.57, 0], [0, 0, -1.44]]}, {"site": "I2", "mean": -1.34, "tensor": [[-1.54, 0, 0], [0, -1.3, 0], [0, 0, -1.17]]}], "infrared_active_frequencies_cm-1": [37, 48, 65, 71, 74, 83, 101, 107, 112], "permittivity_that_each_adds": [1.96, 1.47, 0.0, 0.9, 1.25, 0.02, 1.04, 0.19, 0.24], "other_optical_frequencies_cm-1": [39, 48, 61, 63, 76, 87, 108], "highest_polar_longitudinal_frequency_cm-1": 130}, "ground_state": {"method": "r²SCAN+rVV10", "program": "dft", "energy_above_hull_meV_per_atom": 0, "magnetic_order": "none"}, "notes_on_the_results": {"notes": ["Of the 7.05 that the ions add to the mean permittivity, 1.95 comes from the vibration at 37 cm⁻¹ (kinetic energy 79% Ba and 21% I), 1.47 from that at 48 cm⁻¹ (90% I and 10% Ba) and 1.25 from that at 74 cm⁻¹ (76% I and 24% Ba). The polar vibrations' mean frequency, weighted by what each adds and taken over inverse squares, is 52 cm⁻¹.", "The lowest optical vibration's kinetic energy is 79% Ba and 21% I, and the highest one's 59% Ba and 41% I."]}, "run_times": {"this_property": ["r²SCAN+rVV10 finite-difference Γ-point phonons with their ground state (9 atoms, 45 k-points): 47 s on 16 vCPUs (AMD EPYC).", "r²SCAN DFPT permittivity and Born charges with their ground state (9 atoms, 45 k-points, further k-points of its own for the field's response): 16 s on 16 vCPUs (AMD EPYC).", "Together these used 17 vCPU-minutes."]}}